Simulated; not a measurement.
{"formula": "Sc3Ir4Al8", "space_group": "Fm-3m", "property": "electric field gradients and quadrupole couplings", "method": {"name": "r²SCAN", "program": "dft", "known_error": "These runs use's own PAW data, which differ from the ground state's."}, "notes": ["The gradients are for atoms at rest. Vzz is the tensor's principal value of largest size. A coupling is the size of eQVzz/h, for the isotope's tabulated quadrupole moment Q (Stone, IAEA, INDC(NDS)-0833, 2021). A site's number counts its element's sites in the structure's order.", "Spin–orbit coupling is left out, which can move the gradients at and beside Ir. In our tests it moved some heavy elements' by next to nothing, and Bi's in Bi₂Se₃ by over half."], "caution": "Some of these results are doubtful; see the notes after them.", "structure": {"cell": {"a": 12.344}, "sites": [["Sc", "24e", 0.211, 0, 0], ["Ir", "4a", 0, 0, 0], ["Ir", "4b", 0.5, 0.5, 0.5], ["Ir", "24d", 0, 0.25, 0.25], ["Al", "32f", 0.1641, 0.1641, 0.1641], ["Al", "32f", 0.3793, 0.3793, 0.3793]], "relaxed_in": "r²SCAN", "starting_structure": "a guess, made by putting other elements into another crystal's structure, and relaxing or resizing it with learned potentials"}, "values": {"sites": {"Sc": {"Vzz_1e21_V_per_m2": 2.19, "asymmetry": 0.0, "isotope": "45Sc", "quadrupole_coupling_size_MHz": 11.6, "highest_NQR_line_MHz": 2.49}, "Ir1": {"Vzz_1e21_V_per_m2": 0.0}, "Ir2": {"Vzz_1e21_V_per_m2": 0.0}, "Ir3": {"Vzz_1e21_V_per_m2": -8.67, "asymmetry": 0.23, "Vzz_axis": "along ⟨110⟩", "isotope": "191Ir", "quadrupole_coupling_size_MHz": 171, "highest_NQR_line_MHz": 86.2}, "Al1": {"Vzz_1e21_V_per_m2": 4.08, "asymmetry": 0.0, "isotope": "27Al", "quadrupole_coupling_size_MHz": 14.5, "highest_NQR_line_MHz": 4.34}, "Al2": {"Vzz_1e21_V_per_m2": -0.25, "asymmetry": 0.0, "isotope": "27Al", "quadrupole_coupling_size_MHz": 0.888, "highest_NQR_line_MHz": 0.266}}}, "ground_state": {"method": "r²SCAN", "program": "dft", "energy_above_hull_meV_per_atom": 0, "magnetic_order": "none"}, "notes_on_the_results": {"notes": ["By Löwdin's projections in the DFT code, Ir3's d orbitals hold 8.17 electrons, and dxy + dx²−y² − (dxz + dyz)/2 − dz² is −0.07, with z along the axis of Vzz. These counts move charge from anions to cations, so they compare only between sites with like neighbours, and to about 0.03 electron. A positive imbalance makes Vzz more positive, but uneven p orbitals, which aren't counted, often outweigh it.", "The gradient at Ir3 is less sure than the known error says.", "At Sc, Al1 and Al2, a coarser mesh of k-points may change the gradient by up to a quarter, or by 0.04 × 10²¹ V/m² where it is small."]}, "run_times": {"this_property": ["r²SCAN single point with electric field gradients (30 atoms, 6×6×6 k-mesh): 51 s on 4 vCPUs (Intel Xeon).", "r²SCAN single point with electric field gradients on a coarser k-mesh as a check (30 atoms, 5×5×5 k-mesh): 32 s on 4 vCPUs (Intel Xeon).", "r²SCAN single point (30 atoms, 6×6×6 k-mesh): 20 s on 16 vCPUs (Intel Xeon).", "Together these used 11 vCPU-minutes."]}}